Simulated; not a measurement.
{"material": "amorphous SiO₂/largely crystalline HfO₂ with an oxide layer of 75% Nb and 25% Dy", "family": "dipole layers between amorphous silica and largely crystalline hafnia", "design": {"dopant": "Dy", "codopant": "Nb", "share": 75}, "added_cations_1e14_per_cm2": {"Dy": 1.81, "Nb": 5.44}, "method": "Learned potentials made this structure. NEP89 quenched the two films, and PET-MAD relaxed them, and then, with every mass set to 25 u, melted the middle of the stack at 5000 K, held it at 3200 K for 4.5 ps, cooled it to 1400 K in 9 ps and then to 100 K, and relaxed it. r²SCAN in our DFT code at 500 eV (PAW, Γ point, dipole correction) then relaxed it for up to 12 steps, towards 0.12 eV/Å. Atoms tagged 0 stayed where the potentials put them, and those tagged 2 moved as one body. The undoped stacks' and crystalline oxides' values were calculated beforehand in our DFT code, with the same PAW files. A threshold shift is the vacuum step of a blank, which is the same stack with a layer of HfO₂, less this stack's. The learned potential is poor for open 4f shells, so it melted Y in place of Dy, and only the DFT relaxation tells the two apart. There Dy is trivalent, with its 4f electrons held in the core, so their levels are left out of the gap.", "check_against_measurements": "This method missed its check: for six elements, differences between mean shifts were 0.32 V off, where 0.25 was allowed and predicting no change gives 0.44. That supports a large change's direction, and not its size. The other quantities are unchecked. Measured with Dy alone, in other stacks: about −0.25 V from a 1 nm cap, of which an unknown share reached the interface (Van Elshocht et al., Journal of Vacuum Science and Technology B 27, 209, 2009). No measured shift was compared for Nb.", "limits": "There is no silicon channel, gate metal or fixed charge, and the layer was put at the interface by hand. The potentials have no explicit long-range electrostatics. PET-MAD's energies favour large dipoles more than r²SCAN's do, so it probably exaggerates differences between layers. The slab's free faces can set its gap. The melt's height is fixed by an assumed volume for each oxide, which the added thickness mostly repeats.", "note": "This is one small glass. Its step scatters from glass to glass by 0.6 to 1.2 V, depending on the layer, so only the mean of many is a prediction. A state's shares are as our DFT code divides it among the atoms, and another division would give other shares.", "caution": "Some of these results are doubtful; see the notes after them.", "zero_of_the_shifts": "The blank only adds HfO₂ to HfO₂, which should shift nothing, yet its vacuum step lies 0.26 ± 0.05 V from that of the stack with no layer, for an unknown cause. So the zero of these shifts is unsure by about that much, and those from the blank were mostly more negative than the measured ones. This layer's mean shift is negative from the blank and positive from the stack with no layer, so the calculation doesn't show which way it moves a threshold.", "threshold_shift_of_all_cells_V": {"mean": -0.151, "standard_error": 0.07, "cells": 128, "mean_from_the_stack_with_no_layer": 0.113}, "r2SCAN": {"vacuum_step_hafnia_less_silica_eV": -1.46, "slab_gap_eV": 3.329, "highest_filled_state_shares": {"Si": 0.0, "O": 0.95, "Hf": 0.05, "Dy": 0.0, "Nb": 0.0}, "lowest_empty_state_shares": {"Si": 0.0, "O": 0.31, "Hf": 0.07, "Dy": 0.0, "Nb": 0.62}, "threshold_shift_V": -0.066, "largest_force_left_eV_per_angstrom": 0.099, "dopants": {"Dy": {"effective_coordination_number": 5.88, "oxygen_bond_angstrom": 2.325, "share_of_its_oxygens_on_Si": 0.33, "share_of_its_oxygens_on_Hf": 0.25}, "Nb": {"effective_coordination_number": 4.71, "oxygen_bond_angstrom": 1.934, "share_of_its_oxygens_on_Si": 0.24, "share_of_its_oxygens_on_Hf": 0.59}}, "Si_O_Si_bridges": 43, "oxygens_on_one_Si": 10, "O_O_bonds": 0}, "structure_from_the_learned_potentials": {"cell_angstrom": [10.5, 10.5, 30.0], "elements": "Si Si O O Si O Si O Si Si O O O O O O Si O O Si O O Si O O O O O Si O O O O Si O O Si Si O O Si O Si Si O O Si Si O O O O O O Si O O O O O O O Si O O Si O Si Si O O Si O O O Hf Hf O Hf Hf O Hf Hf O O O O O O Hf O O O O O O O O O Hf Hf O O O Hf Hf O O O Hf O O O O Hf O Hf O O Hf Hf O Hf Hf Hf Hf O O O O O Hf O Hf O O O O O Hf O O O Hf O O O Dy Nb O O O O Dy O O Nb Nb O Nb Nb Nb O O O O O O O O", "tags": "10101111000111100010000110110000000110011110001110101001110001100001000111221222111212212211122122212112111212222121112212112121112222112121112211111111111111111111111111", "positions_angstrom": [[1.174, 3.746, 11.923], [3.743, 7.962, 6.362], [9.872, 4.098, 15.778], [6.683, 7.696, 8.257], [7.949, 6.829, 11.56], [1.201, 7.649, 9.769], [5.228, 10.173, 12.521], [2.706, 5.597, 9.336], [7.82, 4.75, 7.415], [2.595, 2.684, 7.692], [5.491, 1.182, 6.529], [4.221, 2.42, 15.831], [9.008, 8.972, 15.099], [4.238, 0.908, 12.88], [5.759, 10.254, 10.968], [7.615, 5.301, 8.934], [2.109, 6.927, 8.672], [10.08, 1.79, 8.528], [6.552, 6.754, 10.714], [6.416, 6.373, 9.142], [4.412, 10.348, 8.491], [3.906, 3.559, 8.011], [4.159, 0.345, 6.954], [0.144, 1.452, 11.075], [4.347, 8.843, 12.638], [9.396, 4.462, 7.252], [4.304, 3.89, 13.385], [4.128, 1.644, 10.454], [6.806, 7.455, 6.646], [1.114, 6.364, 7.54], [6.284, 1.548, 9.025], [2.072, 2.208, 9.128], [2.573, 7.153, 5.51], [4.028, 4.717, 9.132], [5.128, 5.672, 8.479], [0.511, 3.769, 10.415], [10.176, 8.221, 9.751], [6.64, 1.864, 7.46], [7.368, 5.939, 6.39], [2.179, 5.008, 12.08], [3.165, 1.302, 11.707], [8.504, 5.427, 12.123], [0.617, 10.447, 11.51], [9.496, 8.738, 6.718], [3.752, 9.564, 6.062], [1.523, 3.654, 7.018], [3.784, 3.766, 14.908], [0.534, 2.282, 9.734], [4.412, 4.379, 10.704], [0.493, 5.216, 5.322], [5.518, 7.531, 14.566], [6.892, 3.44, 7.183], [2.249, 2.529, 12.161], [9.544, 8.254, 8.279], [1.056, 6.641, 5.948], [9.147, 7.429, 10.681], [10.355, 9.696, 10.298], [2.252, 0.021, 11.322], [3.296, 7.754, 7.927], [2.926, 1.389, 6.801], [8.011, 1.134, 7.062], [0.311, 9.84, 12.939], [3.797, 4.865, 12.15], [10.473, 7.84, 5.765], [5.292, 7.533, 6.03], [9.605, 1.288, 7.034], [10.063, 10.273, 6.652], [5.153, 0.643, 9.728], [0.107, 3.94, 6.314], [7.954, 8.522, 6.175], [10.096, 2.412, 5.926], [4.174, 7.558, 13.589], [3.168, 2.186, 20.676], [6.928, 8.462, 16.416], [1.845, 4.056, 22.861], [8.564, 0.554, 24.242], [1.138, 4.001, 16.606], [4.563, 7.56, 22.667], [3.318, 0.557, 24.252], [5.979, 2.306, 23.142], [5.616, 7.678, 18.969], [1.641, 9.323, 19.301], [1.762, 2.185, 19.248], [9.815, 4.059, 22.656], [0.479, 0.563, 19.174], [9.814, 0.558, 22.66], [4.614, 2.31, 24.618], [5.679, 9.239, 21.027], [4.564, 0.56, 22.664], [0.731, 5.807, 23.142], [8.194, 7.582, 18.994], [8.393, 9.472, 20.725], [0.495, 2.374, 20.987], [9.813, 7.558, 22.657], [1.844, 7.559, 22.862], [5.734, 0.381, 19.001], [9.862, 2.309, 24.616], [7.422, 9.308, 24.666], [7.421, 5.802, 24.671], [6.941, 9.357, 19.259], [5.979, 9.307, 23.144], [3.718, 3.394, 18.519], [6.315, 5.707, 17.354], [2.171, 2.307, 24.678], [9.516, 7.601, 20.612], [9.544, 0.693, 20.593], [0.785, 4.059, 18.972], [2.172, 9.307, 24.677], [0.469, 9.235, 21.002], [3.316, 7.557, 24.254], [7.093, 0.556, 22.85], [4.564, 4.064, 22.667], [1.844, 0.557, 22.864], [2.918, 7.648, 18.871], [0.731, 2.306, 23.146], [5.637, 2.258, 21.084], [7.01, 5.918, 19.431], [5.642, 5.912, 20.999], [9.863, 9.303, 24.617], [8.568, 7.553, 24.243], [9.583, 4.052, 20.429], [7.42, 2.304, 24.665], [4.49, 0.56, 20.506], [4.297, 7.613, 20.53], [0.73, 9.306, 23.145], [8.181, 4.841, 16.655], [7.094, 4.057, 22.852], [3.176, 5.634, 20.334], [4.323, 9.75, 16.587], [0.434, 8.918, 16.912], [7.09, 7.555, 22.858], [3.316, 4.056, 24.253], [9.862, 5.804, 24.613], [8.567, 4.054, 24.241], [0.481, 5.821, 20.9], [3.151, 9.39, 20.673], [4.613, 5.808, 24.628], [8.544, 2.335, 20.339], [2.17, 5.807, 24.673], [4.482, 3.828, 20.532], [0.424, 7.563, 19.108], [1.889, 5.699, 17.391], [4.615, 9.309, 24.623], [5.976, 5.804, 23.15], [2.096, 0.141, 15.362], [0.022, 3.765, 13.044], [5.968, 4.13, 19.209], [0.94, 8.725, 14.634], [1.668, 6.028, 19.218], [4.43, 4.92, 15.908], [8.578, 4.661, 18.691], [2.962, 7.671, 14.635], [2.924, 0.423, 18.569], [4.838, 7.552, 16.686], [1.681, 2.198, 17.175], [10.444, 6.646, 14.053], [7.221, 8.63, 14.489], [9.45, 5.186, 13.774], [6.82, 3.183, 16.748], [9.134, 8.494, 17.047], [3.258, 0.736, 16.54], [5.286, 3.9, 17.374], [2.193, 3.925, 14.972], [7.68, 7.767, 12.874], [8.503, 9.974, 18.104], [4.293, 6.33, 12.565], [6.42, 10.128, 13.664], [8.426, 5.821, 20.912], [9.123, 6.643, 16.785], [7.833, 5.292, 14.732]]}, "structure_after_r2SCAN": {"cell_angstrom": [10.5, 10.5, 30.0], "elements": "Si Si O O Si O Si O Si Si O O O O O O Si O O Si O O Si O O O O O Si O O O O Si O O Si Si O O Si O Si Si O O Si Si O O O O O O Si O O O O O O O Si O O Si O Si Si O O Si O O O Hf Hf O Hf Hf O Hf Hf O O O O O O Hf O O O O O O O O O Hf Hf O O O Hf Hf O O O Hf O O O O Hf O Hf O O Hf Hf O Hf Hf Hf Hf O O O O O Hf O Hf O O O O O Hf O O O Hf O O O Dy Nb O O O O Dy O O Nb Nb O Nb Nb Nb O O O O O O O O", "tags": "10101111000111100010000110110000000110011110001110101001110001100001000111221222111212212211122122212112111212222121112212112121112222112121112211111111111111111111111111", "positions_angstrom": [[1.156, 3.73, 11.894], [3.743, 7.962, 6.362], [9.672, 4.022, 15.569], [6.683, 7.696, 8.257], [7.935, 6.834, 11.528], [1.208, 7.666, 9.765], [5.237, 10.154, 12.506], [2.709, 5.6, 9.343], [7.82, 4.75, 7.415], [2.595, 2.684, 7.692], [5.491, 1.182, 6.529], [4.134, 2.371, 15.694], [9.006, 8.88, 15.134], [4.219, 0.868, 12.866], [5.777, 10.254, 10.963], [7.615, 5.301, 8.934], [2.109, 6.927, 8.672], [10.08, 1.79, 8.528], [6.529, 6.774, 10.706], [6.416, 6.373, 9.142], [4.412, 10.348, 8.491], [3.906, 3.559, 8.011], [4.159, 0.345, 6.954], [0.128, 1.444, 11.066], [4.349, 8.821, 12.586], [9.396, 4.462, 7.252], [4.282, 3.842, 13.303], [4.114, 1.616, 10.449], [6.806, 7.455, 6.646], [1.114, 6.364, 7.54], [6.284, 1.548, 9.025], [2.072, 2.208, 9.128], [2.573, 7.153, 5.51], [4.028, 4.717, 9.132], [5.128, 5.672, 8.479], [0.504, 3.764, 10.386], [10.174, 8.209, 9.747], [6.64, 1.864, 7.46], [7.368, 5.939, 6.39], [2.166, 4.989, 12.052], [3.146, 1.271, 11.693], [8.439, 5.4, 12.059], [0.585, 10.438, 11.508], [9.496, 8.738, 6.718], [3.752, 9.564, 6.062], [1.523, 3.654, 7.018], [3.66, 3.696, 14.777], [0.534, 2.274, 9.727], [4.417, 4.34, 10.678], [0.493, 5.216, 5.322], [5.54, 7.484, 14.485], [6.892, 3.44, 7.183], [2.227, 2.504, 12.134], [9.544, 8.254, 8.279], [1.056, 6.641, 5.948], [9.158, 7.376, 10.65], [10.312, 9.68, 10.316], [2.219, -0.002, 11.32], [3.296, 7.754, 7.927], [2.926, 1.389, 6.801], [8.011, 1.134, 7.062], [0.271, 9.825, 12.934], [3.78, 4.838, 12.095], [10.473, 7.84, 5.765], [5.292, 7.533, 6.03], [9.605, 1.288, 7.034], [10.063, 10.273, 6.652], [5.159, 0.637, 9.725], [0.107, 3.94, 6.314], [7.954, 8.522, 6.175], [10.096, 2.412, 5.926], [4.187, 7.53, 13.52], [2.887, 2.108, 20.458], [6.863, 8.469, 16.421], [1.515, 3.938, 22.602], [8.234, 0.437, 23.983], [0.948, 3.869, 16.387], [4.233, 7.442, 22.408], [2.988, 0.439, 23.993], [5.649, 2.188, 22.883], [5.322, 7.548, 18.747], [1.341, 9.226, 19.004], [1.498, 2.086, 19.042], [9.485, 3.941, 22.397], [0.272, 0.487, 18.951], [9.484, 0.44, 22.401], [4.284, 2.192, 24.359], [5.368, 9.123, 20.751], [4.234, 0.442, 22.405], [0.401, 5.689, 22.883], [7.907, 7.464, 18.772], [8.022, 9.294, 20.61], [0.185, 2.276, 20.735], [9.483, 7.44, 22.398], [1.514, 7.441, 22.603], [5.521, 0.297, 18.766], [9.532, 2.191, 24.357], [7.092, 9.19, 24.407], [7.091, 5.685, 24.412], [6.661, 9.234, 19.03], [5.649, 9.189, 22.885], [3.563, 3.268, 18.281], [6.148, 5.62, 17.158], [1.841, 2.189, 24.418], [9.197, 7.491, 20.395], [9.221, 0.494, 20.262], [0.539, 3.949, 18.714], [1.842, 9.19, 24.418], [0.143, 9.12, 20.715], [2.986, 7.439, 23.995], [6.763, 0.439, 22.592], [4.234, 3.946, 22.408], [1.514, 0.439, 22.605], [2.587, 7.524, 18.65], [0.401, 2.188, 22.887], [5.348, 2.137, 20.822], [6.736, 5.804, 19.238], [5.31, 5.779, 20.75], [9.533, 9.185, 24.358], [8.238, 7.435, 23.984], [9.295, 3.892, 20.197], [7.09, 2.186, 24.406], [4.194, 0.449, 20.231], [3.974, 7.511, 20.284], [0.4, 9.188, 22.886], [8.002, 4.792, 16.468], [6.764, 3.939, 22.593], [2.863, 5.501, 20.058], [4.207, 9.67, 16.461], [0.424, 8.948, 16.9], [6.76, 7.437, 22.599], [2.986, 3.939, 23.994], [9.532, 5.686, 24.354], [8.237, 3.936, 23.982], [0.182, 5.716, 20.636], [2.855, 9.272, 20.413], [4.283, 5.69, 24.369], [8.267, 2.18, 20.044], [1.84, 5.69, 24.414], [4.239, 3.72, 20.282], [0.039, 7.46, 18.821], [1.622, 5.599, 17.14], [4.285, 9.191, 24.364], [5.646, 5.686, 22.89], [2.048, 0.064, 15.198], [-0.027, 3.764, 12.978], [5.798, 3.995, 19.001], [0.874, 8.669, 14.6], [1.357, 5.918, 18.966], [4.251, 4.873, 15.78], [8.374, 4.592, 18.481], [2.998, 7.623, 14.608], [2.736, 0.341, 18.396], [4.667, 7.458, 16.512], [1.513, 2.086, 16.963], [10.45, 6.614, 13.946], [7.225, 8.588, 14.482], [9.399, 5.195, 13.693], [6.706, 3.122, 16.51], [9.102, 8.366, 17.093], [3.163, 0.665, 16.408], [5.147, 3.785, 17.169], [2.07, 3.817, 14.798], [7.708, 7.806, 12.827], [8.49, 9.888, 18.217], [4.281, 6.302, 12.504], [6.413, 10.089, 13.663], [8.116, 5.698, 20.713], [9.073, 6.577, 16.675], [7.762, 5.496, 14.623]]}, "notes_on_the_results": {"known_limit": "Where our DFT code holds a lanthanide's 4f shell in the core, it uses pslibrary's PAW files with an added f projector. That projector was set by agreement with VASP, so a repeat in VASP isn't wholly independent. "}, "run_times": ["melt and quench of 2 cells with the learned potential PET-MAD, 64 runs (170 atoms): 2,602 to 6,623 s each on 4 vCPUs (AMD EPYC, Intel Xeon).", "r²SCAN relaxation in our DFT code, 128 runs (170 atoms): 112 to 731 s each on 16 vCPUs (AMD EPYC, Intel Xeon).", "HSE06 single point in our DFT code, 4 runs (170 atoms): 587 to 910 s each on 16 vCPUs (AMD EPYC, Intel Xeon)."]}